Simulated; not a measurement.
{"formula": "NaTlF4", "space_group": "P3_121", "property": "refractive index and optical absorption", "method": {"name": "r²SCAN by independent particles, moved to HSE06's gap, without excitons, local fields, phonons or spin–orbit coupling", "program": "dft", "known_error": "In our tests on 54 crystals with direct gaps over 1.2 eV, it missed the refractive index measured below the gap by 3% on average, while Abbe numbers were about a quarter too high, and absorption near the edge was often only half the measured."}, "notes": ["If p, d or f levels of Tl form a band edge, spin–orbit coupling mixes them, which can brighten a weak or forbidden transition, though not one that parity forbids.", "The onsets rest on HSE06's gap, which is too narrow in such halides, and leave out excitons, which lower a real edge and so take back part of that error. In our tests on five, that gap lay from 1.5 eV under the measured edge of absorption to 0.3 above it.", "The remaining notes are on the crystal's structure and ground state.", "The gap of a halide in r²SCAN is typically 25 to 35% too narrow, by our tests."], "structure": {"cell": {"a": 7.622, "c": 9.476}, "sites": [["Na", "6c", 0.1703, 0.5023, 0.3227], ["Tl", "3a", 0.1733, 0, "1/3"], ["Tl", "3a", 0.66, 0, "1/3"], ["F", "6c", 0.0051, 0.155, 0.4148], ["F", "6c", 0.0208, 0.6902, 0.4207], ["F", "6c", 0.1466, 0.4822, 0.5732], ["F", "6c", 0.1845, 0.4881, 0.072]], "relaxed_in": "r²SCAN", "starting_structure": "a calculated one from the Materials Cloud three-dimensional crystals database, as copied in the data set Massive Atomic Diversity"}, "values": {"refractive_index_at_long_wavelengths": 1.6, "electronic_permittivity": 2.56, "refractive_index_at_589_nm": 1.62, "refractive_index_at_589_nm_by_polarisation": {"across c": 1.63, "along c": 1.6}, "birefringence_at_long_wavelengths": 0.028, "birefringence_at_589_nm": 0.03, "abbe_number": 34, "onset_of_direct_absorption_at_1_per_μm_eV": 4.73, "onset_above_band_gap_eV": 0.49, "onset_of_direct_absorption_at_10_per_μm_eV": 5.13, "direct_absorption_at_589_nm_per_μm": 0, "efficiency_of_an_ideal_solar_cell_0.5_μm_thick_by_direct_absorption_percent": 0.0}, "ground_state": {"method": "r²SCAN", "program": "dft", "energy_above_hull_meV_per_atom": 0, "magnetic_order": "none"}, "notes_on_the_results": {"notes": ["Every transition is moved up by 1.22 eV, which makes the least direct gap 4.28 eV, as in HSE06. The band gap in HSE06 is 4.24 eV, and without phonons nothing is absorbed between the two.", "The transition across r²SCAN's least direct gap, at Γ, is forbidden or nearly so: its Kane energy 2|p|²/m is under 0.01 eV. The first transition at that point whose mean Kane energy is 1 eV or more lies 0.44 eV higher.", "Direct absorption that is under 1 per μm, but can still matter in a thick piece, begins at the least direct gap of 4.28 eV.", "The polarisations' onsets lie close together: their spread, from where one reaches 1 per μm to where all do, is 0.07 eV.", "Up to 11 eV, the mean ε₂, smoothed by 0.1 eV, has peaks of 1.7 at 6.3 eV, 2.0 at 8.5 eV and 1.6 at 9.4 eV."]}, "run_times": {"this_property": ["HSE06 single point with band energies (36 atoms, 18 k-points, bands at 2 k-points): 47 s on 16 vCPUs (AMD EPYC).", "r²SCAN single point with independent-particle optics (36 atoms, 36 k-points, 254 bands, k·p interpolation between the k-points): 2.0 min on 4 vCPUs (AMD EPYC).", "r²SCAN single point with independent-particle optics (36 atoms, 36 k-points, 1 k-point for the optics, 56 empty bands): 46 s on 4 vCPUs (AMD EPYC).", "Together these used 24 vCPU-minutes."]}}